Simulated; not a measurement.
{"formula": "Mn2AlB2", "space_group": "Cmmm", "property": "a calculation that gave no result", "of": {"calculation": "a search for hops corrected by DFT", "settings": {"ion": "B", "by": "interstitial", "directions": 1}}, "method": {"name": "a search for hops corrected by DFT, for the crystal as relaxed in r²SCAN", "program": "UPET 0.3.1, and the DFT code"}, "notes": ["The remaining notes are on the crystal's structure and ground state.", "r²SCAN can give a metal moments that are too large, or that the real one lacks, and can choose the wrong order."], "structure": {"cell": {"a": 2.965, "b": 11.079, "c": 2.921}, "sites": [["Mn", "4i", 0, 0.1442, 0], ["Al", "2c", 0.5, 0, 0.5], ["B", "4j", 0, 0.2924, 0.5]], "relaxed_in": "r²SCAN", "starting_structure": "a measured one from the Crystallography Open Database"}, "ground_state": {"method": "r²SCAN", "program": "dft", "energy_above_hull_meV_per_atom": 0, "magnetic_order": "antiferromagnetic"}, "notes_on_the_results": {"notes": ["No barrier is given for interstitial B, since DFT didn't settle the saddle in 10 steps from the learned potential's structure. The search ran in the learned potential PET-OMat, in a supercell of 60 atoms that repeats every 8.9 Å, with the crystal's lattice held. The interstitial is neutral, since the crystal is a metal. As the potential relaxes it in this supercell, without DFT, the interstitial can rest in several forms. Form A is at (0.50, 0.50, 0.00), with 2 Mn at 1.81 Å and 4 Al at 2.17 Å. Form B, which is 0.70 eV higher, is at (0.00, 0.00, 0.50), with 2 Al at 1.95 Å and 4 Mn at 2.06 Å. Energies are counted from the interstitial's lowest form, and the potential's values, in the same supercell, are in brackets. Those values, all of the potential's other figures below and the lengths of the hops come from structures that the potential relaxed and DFT didn't. The interstitial's hops calculated in r²SCAN are one from form A to form B, of 1.43 Å along c, with its saddle at 0.83 eV (0.84); one from form B to form B, of 4.16 Å along ⟨101⟩, at 1.53 eV (0.92). DFT's steps broke off before they had settled the saddle at 1.53 eV, so that energy is only the last step's, and is no result. The potential's own energies, on structures that it relaxed and DFT didn't, give 0.84 eV in this supercell. Taken as they stand, DFT's give a path along c at 0.83 eV. That figure comes from a run that broke down, so it is no result. In the supercell the potential has 0.84 eV for the saddle that limits its own easiest path, and on the same structures, with no atom moved, a second potential, MACE-MPA-0, has 0.75 eV."]}, "run_times": {"this_calculation": ["The learned potential PET-OMat, relaxations and nudged elastic bands for an interstitial's hops, then single points of the smaller cell in MACE-MPA-0 (61 atoms, at least 9 paths, minima and saddles relaxed again with 241 atoms): 2.2 h on 16 vCPUs (AMD EPYC).", "The learned potential PET-OMat, finite-difference Hessian to precondition DFT's steps, 3 runs (61 atoms): 36 to 44 s each on 4 vCPUs (AMD EPYC), summing to 2.0 min.", "r²SCAN single point, 2 runs (61 atoms, 96 k-points, spin-polarised): 1.9 to 2.2 min each on 16 vCPUs (AMD EPYC).", "r²SCAN single point, 14 runs (61 atoms, 96 k-points, spin-polarised): 73 s to 3.1 min each on 16 vCPUs (AMD EPYC), summing to 34 min.", "Together these used 45 vCPU-hours."]}}